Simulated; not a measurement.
{"formula": "Ti3InN", "space_group": "Pm-3m", "property": "magnetic ordering temperature, exchange couplings and magnons", "method": {"name": "r²SCAN linear response, with a classical Monte Carlo", "program": "The DFT code and UppASD 6.0.2"}, "notes": ["The spins are turned slightly, with all the electrons free to relax, and the energy is mapped on E = −Σ J e·e over pairs of unit vectors, so a positive J favours parallel spins.", "The model leaves out anisotropy, which can hold a collinear order against a small gain.", "The Curie–Weiss temperature is much rougher than an ordering temperature, and can have the wrong sign where couplings compete.", "A coupling's neighbours are the number of such pairs that an atom of its first site has, on average.", "The remaining notes are on the crystal's structure and ground state.", "A real form can lie above another if it is made at high pressure or temperature. DFT can also misrank two forms, as r²SCAN puts rutile above anatase, and hcp Co above bcc."], "caution": "Some of these results are doubtful; see the notes after them.", "values": {"neel_temperature_K": null, "mean_field_temperature_K": null, "curie_weiss_temperature_K": 103, "model_keeps_the_order": false, "magnon_bandwidth_meV": null, "mean_spins_with_what_they_induce_μB": {"Ti": 0.55}, "chief_couplings": [{"pair": "Ti–Ti", "distance_Å": 2.97, "neighbours": 2.67, "spins": "parallel", "J_meV": 4.2}, {"pair": "Ti–Ti", "distance_Å": 2.97, "neighbours": 5.33, "spins": "half opposed", "J_meV": 1.63}, {"pair": "Ti–Ti", "distance_Å": 4.19, "neighbours": 0.667, "spins": "opposed", "J_meV": -7.9}, {"pair": "Ti–Ti", "distance_Å": 4.19, "neighbours": 2.67, "spins": "parallel", "J_meV": 5.94}, {"pair": "Ti–Ti", "distance_Å": 4.19, "neighbours": 2.67, "spins": "half opposed", "J_meV": 2.6}, {"pair": "Ti–Ti", "distance_Å": 5.14, "neighbours": 5.33, "spins": "opposed", "J_meV": -0.62}, {"pair": "Ti–Ti", "distance_Å": 5.14, "neighbours": 10.7, "spins": "half opposed", "J_meV": 0.55}, {"pair": "Ti–Ti", "distance_Å": 5.93, "neighbours": 12, "spins": "67% opposed", "J_meV": {"from": -3.27, "to": 0.48}}, {"pair": "Ti–Ti", "distance_Å": 6.63, "neighbours": 16, "spins": "33% opposed", "J_meV": {"from": -1.16, "to": 0.38}}, {"pair": "Ti–Ti", "distance_Å": 8.39, "neighbours": 6, "spins": "parallel", "J_meV": {"from": -0.38, "to": 1.22}}, {"pair": "Ti–Ti", "distance_Å": 8.9, "neighbours": 24, "spins": "33% opposed", "J_meV": {"from": -0.36, "to": -0.1}}]}, "structure": {"cell": {"a": 4.194}, "sites": [["Ti", "3c", 0, 0.5, 0.5], ["In", "1a", 0, 0, 0], ["N", "1b", 0.5, 0.5, 0.5]], "relaxed_in": "r²SCAN", "starting_structure": "a calculated one from the Materials Project"}, "ground_state": {"method": "r²SCAN", "program": "dft", "energy_above_hull_meV_per_atom": 28, "magnetic_order": "antiferromagnetic", "kind_of_order_is_decided_in_this_method": null}, "notes_on_the_results": {"notes": ["With all its spins parallel, the crystal lies 8.0 meV per spin above this order in r²SCAN, which is far more than in the model. So its spins don't follow the model, and none of these values can be relied on.", "In this calculation it is a metal.", "All of one atom's couplings add up to: Ti +41.0 meV. In such a sum each counts as positive where it favours this order. The model fades them out between 12 and 24 Å, and each sum is of the faded ones, though the chief couplings are given whole. Pairs that the crystal's symmetry relates have different couplings in this order, which no Heisenberg model on a rigid lattice would give. One cause may be that the order strains the cell, so that the pairs' lengths differ from those listed by up to 0.21 Å. The couplings are therefore averaged, and then add up to: Ti +10.5 meV. In the model, parallel spins lie 8.2 meV per spin below this order, with the structure held.", "Cooled in UppASD, the model ends in a spiral or canted state, 12 meV per spin below this order. That gain is 69.9% of the cooled state's energy. In that state the Ti–Ti pairs at 2.97 Å that are parallel in this order have a mean cosine of 0.00, and the Ti–Ti pairs at 4.19 Å that are opposed in this order have a mean cosine of +0.33. That is for the averaged couplings. With those that were calculated, a small turn lowers this order's energy.", "In a classical Monte Carlo (UppASD) the cooled state orders at 93 K, against 135 K in mean field. Since that state isn't the collinear order that was calculated, neither of its temperatures is given as a value. Couplings from small turns may not hold so far from the calculated order, so they suggest only that turning some spins would lower it. Moments this small change their size as they turn, which the model leaves out, so the temperatures may be wrong by a factor of two or more.", "The response is on a k-mesh of 576 points, with a smearing of 0.1 eV.", "A metal's distant couplings converge slowly. In our test on 142 metals of up to 16 atoms, by the force theorem, a k-mesh 1.5 times as fine, with the couplings faded out by 36 Å, changed the mean-field temperature by a median 1%. It changed those stiffnesses and magnon speeds that we would give as values by a median 3%, and one in ten by over 14%, and it reversed the order's stability against small turns in 9 of the metals.", "The remaining notes are on the crystal's structure and ground state.", "Whether the kind of order is decided isn't given, since it didn't pass our checks.", "The crystal lies 28 meV per atom above another structure of this formula, one from OQMD in space group Cmcm.", "DFT often gives a metal weak moments that the real one lacks, so this one's may not be real.", "In its magnetic order, a distortion strains the crystal by up to 2.8% and shifts atoms by up to 0.02 Å, which is averaged out in the structure that is given."]}, "run_times": {"this_property": ["r²SCAN single point (10 atoms, 100 k-points, spin-polarised, light settings): 29 s on 4 vCPUs (AMD EPYC).", "r²SCAN single point with exchange couplings (10 atoms, 576 k-points, spin-polarised): 14 min on 16 vCPUs (Intel Xeon).", "UppASD, classical Heisenberg Monte Carlo temperature scan with the model's ground state (6 spins and 7,046 couplings per cell, supercells of some thousands of spins): 9.0 min on 4 vCPUs (AMD EPYC).", "Together these used 4.3 vCPU-hours."]}}